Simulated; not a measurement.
{"series": "P between the atoms in ordered SiGe, at each charge, as a scatterer of heat", "what_changes": "the charge", "about": "These values are gathered from the members' own records, and the series may have further members that aren't given here. A pair of members is compared in the methods that have both. The methods disagree on it if two put it in opposite orders, each by more than any stated margin, and it's otherwise too close to tell if one is within that margin. Signs are counted likewise. A percentage is null where the mean size is within the margin. Agreement between methods doesn't show that they're right.", "quantities": [{"quantity": "the thermal resistivity that 1e20 defects per cm³ add at 300 K, in m K/kW", "methods_and_checks": ["Each value is from VASP's force constants in that method, our T-matrix for one defect, and phono3py's Boltzmann equation, with our own sum over the three lowest branches. HSE06 and PBEsol take part of their force constants from r²SCAN, so the three aren't independent. Scattering by free carriers is left out, and for dopants that give them the measured added resistivity is typically four times r²SCAN's. For other impurities r²SCAN's is typically off by a factor of 1.6, either way. Both missed our pass mark of 1.5. Defects nearly always lower the conductivity, so the tally of signs says little here."], "members": [{"member": "a charge of +1", "note": "It's rough in every method, for a reason that its own record gives.", "r²SCAN": 11.2, "HSE06": 8.15, "PBEsol": 11.2}, {"member": "a charge of −1", "note": "It's rough in PBEsol, for a reason that its own record gives. ", "r²SCAN": 22.8, "PBEsol": 28.6}], "agreement": {"all methods": {"on_each_member's_sign": {"agree": 2, "disagree": 0}, "on_each_pair's_order": {"agree": 1, "disagree": 0}}, "PBEsol against r²SCAN": {"on_each_member's_sign": {"agree": 2, "disagree": 0}, "on_each_pair's_order": {"agree": 1, "disagree": 0}, "mean_difference": 2.9, "mean_absolute_difference_as_percent_of_the_mean_size": 17.1, "mean_absolute_difference_in_changes_between_members_as_percent_of_their_mean_size": 50.0}}}, {"quantity": "the fall in the conductivity, as a mean over directions, at 300 K with 1e20 defects per cm³, in per cent", "methods_and_checks": ["Each value is from VASP's force constants in that method, our T-matrix for one defect, and phono3py's Boltzmann equation, with our own sum over the three lowest branches. HSE06 and PBEsol take part of their force constants from r²SCAN, so the three aren't independent. Scattering by free carriers is left out, and for dopants that give them the measured added resistivity is typically four times r²SCAN's. For other impurities r²SCAN's is typically off by a factor of 1.6, either way. Both missed our pass mark of 1.5. Defects nearly always lower the conductivity, so the tally of signs says little here."], "members": [{"member": "a charge of +1", "note": "It's rough in every method, for a reason that its own record gives.", "r²SCAN": 58.9, "HSE06": 52.1, "PBEsol": 54.5}, {"member": "a charge of −1", "note": "It's rough in PBEsol, for a reason that its own record gives. ", "r²SCAN": 74.5, "PBEsol": 75.4}], "agreement": {"margin": 1.0, "all methods": {"on_each_member's_sign": {"agree": 2, "disagree": 0}, "on_each_pair's_order": {"agree": 1, "disagree": 0}}, "PBEsol against r²SCAN": {"on_each_member's_sign": {"agree": 2, "disagree": 0}, "on_each_pair's_order": {"agree": 1, "disagree": 0}, "mean_difference": -1.75, "mean_absolute_difference_as_percent_of_the_mean_size": 4.0, "mean_absolute_difference_in_changes_between_members_as_percent_of_their_mean_size": 34.0}}}]}